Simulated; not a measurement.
{"formula": "Cs6ZnCl8", "space_group": "R-3", "property": "refractive index and optical absorption", "method": {"name": "r²SCAN+rVV10 by independent particles, moved to HSE06's gap, without excitons, local fields, phonons or spin–orbit coupling", "program": "dft", "known_error": "In our tests on 54 crystals with direct gaps over 1.2 eV, it missed the refractive index measured below the gap by 3% on average, while Abbe numbers were about a quarter too high, and absorption near the edge was often only half the measured."}, "notes": ["The onsets rest on HSE06's gap, which is too narrow in such halides, and leave out excitons, which lower a real edge and so take back part of that error. In our tests on five, that gap lay from 1.5 eV under the measured edge of absorption to 0.3 above it.", "The remaining notes are on the crystal's structure and ground state.", "The gap of a halide in r²SCAN+rVV10 is typically 25 to 35% too narrow, by our tests."], "values": {"refractive_index_at_long_wavelengths": 1.66, "electronic_permittivity": 2.76, "refractive_index_at_589_nm": 1.68, "birefringence_at_long_wavelengths": 0.002, "birefringence_at_589_nm": 0.003, "abbe_number": 45, "onset_of_direct_absorption_at_1_per_μm_eV": 5.87, "onset_above_band_gap_eV": 0.1, "onset_of_direct_absorption_at_10_per_μm_eV": 6.24, "direct_absorption_at_589_nm_per_μm": 0, "efficiency_of_an_ideal_solar_cell_0.5_μm_thick_by_direct_absorption_percent": 0.0}, "structure": {"cell": {"a": 9.677, "c": 19.316}, "sites": [["Cs", "18f", 0.0244, 0.4143, 0.9141], ["Zn", "3a", 0, 0, 0], ["Cl", "6c", 0, 0, 0.3514], ["Cl", "18f", 0.01, 0.2191, 0.0738]], "relaxed_in": "r²SCAN+rVV10", "starting_structure": "a guess, made by putting other elements into a known structure and scaling its cell"}, "ground_state": {"method": "r²SCAN+rVV10", "program": "dft", "energy_above_hull_meV_per_atom": 86, "magnetic_order": "none"}, "notes_on_the_results": {"notes": ["Every transition is moved up by 0.83 eV, which makes the least direct gap 5.84 eV, as in HSE06. The band gap in HSE06 is 5.77 eV, and without phonons nothing is absorbed between the two.", "The transition across r²SCAN+rVV10's least direct gap, at Γ, is allowed: its Kane energy 2|p|²/m is 3.39 eV, as a mean over polarisations (5.1 across c and 0.00 along c). That is summed over the 4 transitions within about 0.03 eV of the lowest.", "Some polarisation reaches 1 per μm at 5.86 eV, and at 6.03 eV all of them do, a spread of 0.17 eV. By axis, it is first reached at 5.86 eV across c and 6.03 eV along c.", "Up to 13 eV, the mean ε₂, smoothed by 0.1 eV, has peaks of 0.83 at 6.4 eV, 4.7 at 8.0 eV and 2.9 at 10.7 eV."]}, "run_times": {"this_property": ["HSE06 single point with band energies (15 atoms, 16 k-points, bands at 3 k-points): 38 s on 16 vCPUs (Intel Xeon).", "r²SCAN+rVV10 single point with independent-particle optics (15 atoms, 50 k-points, 150 bands, k·p interpolation between the k-points): 2.0 min on 4 vCPUs (Intel Xeon).", "r²SCAN+rVV10 single point with independent-particle optics (15 atoms, 50 k-points, 1 k-point for the optics, 48 empty bands): 85 s on 4 vCPUs (Intel Xeon).", "Together these used 24 vCPU-minutes."]}}